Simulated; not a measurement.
{"formula": "Ca3MgO4", "space_group": "Pmmm", "property": "Seebeck coefficient against doping and temperature", "of": {"carriers": "electrons"}, "method": {"name": "Boltzmann equation at a constant relaxation time, on r²SCAN's bands with spin–orbit coupling", "program": "The DFT code and BoltzTraP2 26.3.1", "known_error": "In our only tests with gaps over 1 eV in r²SCAN, on three oxides and TiCoSb, whose gaps reach 2.2 eV, it fell short of all 14 measured coefficients, typically by a third."}, "notes": ["BoltzTraP2 interpolated the bands from 261 k-points that symmetry leaves distinct, and misses further points near the edges by about 1 meV.", "Each mass is that of one parabolic band with as many electrons and the same conductivity or Seebeck coefficient.", "The values without an axis are for grains of all orientations side by side.", "While one sign of carrier conducts, the coefficient depends on how the relaxation time changes with energy, and not on its length. The second set of values has scattering in proportion to the density of states, which in doped crystals missed measurements by more, nearly always falling short, and sometimes had the wrong sign.", "Doping only moves the Fermi level in the static crystal's bands, which is crude at 10²¹ per cm³. Phonon drag and polarons are left out, and whether the crystal can be so doped or so heated isn't calculated.", "The remaining notes are on the crystal's structure and ground state.", "The gap in r²SCAN is typically 20 to 30% too narrow, by our tests."], "values": {"net_doping_per_cm3": [1e+18, 1e+19, 1e+20, 1e+21], "seebeck_coefficient_microvolt_per_K": {"300 K": [-458, -267, -120, -42], "600 K": [-580, -384, -205, -82], "900 K": [-652, -455, -266, -117]}, "seebeck_coefficient_with_scattering_by_density_of_states_microvolt_per_K": {"300 K": [-388, -198, -60, -18], "600 K": [-493, -298, -128, -38], "900 K": [-561, -364, -182, -60]}, "seebeck_coefficient_by_axis_microvolt_per_K": {"a": {"300 K": [-463, -272, -128, -43], "600 K": [-589, -393, -213, -83], "900 K": [-660, -463, -273, -120]}, "b": {"300 K": [-453, -261, -110, -43], "600 K": [-568, -372, -194, -84], "900 K": [-643, -446, -259, -119]}, "c": {"300 K": [-463, -272, -129, -41], "600 K": [-589, -393, -212, -78], "900 K": [-656, -459, -268, -109]}}, "conductivity_over_relaxation_time_1e18_per_ohm_m_s": {"300 K": [0.042, 0.42, 4.1, 38], "600 K": [0.041, 0.41, 4.0, 38], "900 K": [0.04, 0.4, 3.9, 37]}, "conductivity_over_relaxation_time_by_axis_1e18_per_ohm_m_s": {"a": {"300 K": [0.039, 0.39, 4.0, 41], "600 K": [0.04, 0.4, 4.1, 41], "900 K": [0.04, 0.4, 4.1, 40]}, "b": {"300 K": [0.059, 0.58, 5.3, 43], "600 K": [0.053, 0.52, 5.0, 43], "900 K": [0.049, 0.48, 4.7, 43]}, "c": {"300 K": [0.029, 0.29, 3.0, 31], "600 K": [0.03, 0.3, 3.1, 30], "900 K": [0.03, 0.3, 3.0, 29]}}, "fermi_level_above_the_conduction_band_bottom_eV": {"300 K": [-0.07, 0.0, 0.1, 0.33], "600 K": [-0.2, -0.08, 0.06, 0.32], "900 K": [-0.36, -0.18, 0.01, 0.3]}, "conductivity_mass_in_electron_masses": {"300 K": [0.67, 0.67, 0.69, 0.74], "600 K": [0.69, 0.69, 0.7, 0.74], "900 K": [0.71, 0.71, 0.72, 0.75]}, "seebeck_mass_in_electron_masses": {"300 K": [0.76, 0.78, 0.97, 1.4], "600 K": [0.98, 0.99, 1.1, 1.4], "900 K": [1.1, 1.1, 1.2, 1.5]}, "highest_power_factor_over_relaxation_time_1e10_W_per_m_K2_s": {"300 K": 6.9, "600 K": 25, "900 K": 51}, "doping_at_that_power_factor_per_cm3": {"300 K": 1e+21, "600 K": 1e+21, "900 K": 1e+21}, "seebeck_coefficient_at_that_power_factor_microvolt_per_K": {"300 K": -43, "600 K": -82, "900 K": -117}, "with_a_coefficient_of_at_least_100_microvolt_per_K": {"highest_power_factor_over_relaxation_time_1e10_W_per_m_K2_s": {"300 K": 6.4, "600 K": 24}, "doping_at_that_power_factor_per_cm3": {"300 K": 2e+20, "600 K": 6e+20}, "seebeck_coefficient_at_that_power_factor_microvolt_per_K": {"300 K": -101, "600 K": -100}}, "gap_of_these_bands_eV": 4.48}, "structure": {"cell": {"a": 3.284, "b": 4.7, "c": 6.607}, "sites": [["Ca", "1a", 0, 0, 0], ["Ca", "2t", 0.5, 0.5, 0.2577], ["Mg", "1c", 0, 0, 0.5], ["O", "1e", 0, 0.5, 0], ["O", "1g", 0, 0.5, 0.5], ["O", "2s", 0.5, 0, 0.2707]], "relaxed_in": "r²SCAN", "starting_structure": "a calculated one from the Open Quantum Materials Database"}, "ground_state": {"method": "r²SCAN", "program": "dft", "energy_above_hull_meV_per_atom": 85, "magnetic_order": "none"}, "notes_on_the_results": {"notes": ["The bands have a gap of 4.48 eV, against a gap of 4.49 eV without spin–orbit coupling.", "Within 0.3 eV of their bottom, the conduction bands have minima at the zone-boundary point k = (0.5, 0, 0) (one valley), at Γ (one valley, 0.09 eV higher) and at the zone-boundary point k = (0.5, 0, 0) (one valley, 0.26 eV higher). Here k is in the reciprocal axes of the conventional cell. Valleys with a barrier of under 15 meV between them count as one.", "The highest power factor is sought among the dopings of 10¹⁷ to 10²¹ per cm³ that give the coefficient the carriers' own sign, and leave the Fermi level within 0.5 eV of the gap. At 600 and 900 K it is still rising at one of those limits. At 300 and 600 K its coefficient is under 100 μV/K in size, so the carriers' own conduction of heat would leave a poor thermoelectric."]}, "run_times": {"this_property": ["r²SCAN+SOC single point with band energies, 3 runs (8 atoms, 96 k-points): from 10 s (bands at 66 k-points) to 13 s (bands at 143 k-points) on 16 vCPUs (AMD EPYC), summing to 35 s.", "BoltzTraP2, band interpolation and Boltzmann transport (8 atoms, 11 bands, 261 irreducible k-points): 7 s on 4 vCPUs (Intel Xeon).", "BoltzTraP2, band interpolation and search for valleys (8 atoms, 11 bands, 261 irreducible k-points): 3 s on 4 vCPUs (Intel Xeon).", "Together these used 10 vCPU-minutes."]}}